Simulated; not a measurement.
{"material": "amorphous SiO₂/largely crystalline HfO₂ with an oxide layer of Ga", "family": "dipole layers between amorphous silica and largely crystalline hafnia", "design": {"dopant": "Ga", "codopant": null, "share": 50}, "added_cations_1e14_per_cm2": {"Ga": 7.26}, "method": "Learned potentials made this structure. NEP89 quenched the two films, and PET-MAD relaxed them, and then, with every mass set to 25 u, melted the middle of the stack at 5000 K, held it at 3200 K for 4.5 ps, cooled it to 1400 K in 9 ps and then to 100 K, and relaxed it. r²SCAN at 500 eV (PAW, Γ point, dipole correction) then relaxed it for up to 12 steps, towards 0.12 eV/Å. Atoms tagged 0 stayed where the potentials put them, and those tagged 2 moved as one body. The undoped stacks' and crystalline oxides' values were calculated beforehand in the DFT code, with the same PAW files. A threshold shift is the vacuum step of a blank, which is the same stack with a layer of HfO₂, less this stack's.", "check_against_measurements": "This method missed its check: for six elements, differences between mean shifts were 0.32 V off, where 0.25 was allowed and predicting no change gives 0.44. That supports a large change's direction, and not its size. The other quantities are unchecked. No measured shift was compared for Ga.", "limits": "There is no silicon channel, gate metal or fixed charge, and the layer was put at the interface by hand. The potentials have no explicit long-range electrostatics. PET-MAD's energies favour large dipoles more than r²SCAN's do, so it probably exaggerates differences between layers. The slab's free faces can set its gap. The melt's height is fixed by an assumed volume for each oxide, which the added thickness mostly repeats.", "note": "This is one small glass. Its step scatters from glass to glass by 0.6 to 1.2 V, depending on the layer, so only the mean of many is a prediction. A state's shares are as the DFT code divides it among the atoms, and another division would give other shares.", "zero_of_the_shifts": "The blank only adds HfO₂ to HfO₂, which should shift nothing, yet its vacuum step lies 0.26 ± 0.05 V from that of the stack with no layer, for an unknown cause. So the zero of these shifts is unsure by about that much, and those from the blank were mostly more negative than the measured ones.", "threshold_shift_of_all_cells_V": {"mean": 0.137, "standard_error": 0.067, "cells": 128, "mean_from_the_stack_with_no_layer": 0.402}, "r2SCAN": {"vacuum_step_hafnia_less_silica_eV": -1.046, "slab_gap_eV": 3.887, "highest_filled_state_shares": {"Si": 0.0, "O": 0.96, "Hf": 0.04, "Ga": 0.0}, "lowest_empty_state_shares": {"Si": 0.03, "O": 0.6, "Hf": 0.08, "Ga": 0.29}, "threshold_shift_V": -0.749, "largest_force_left_eV_per_angstrom": 0.051, "dopants": {"Ga": {"effective_coordination_number": 3.67, "oxygen_bond_angstrom": 1.83, "share_of_its_oxygens_on_Si": 0.24, "share_of_its_oxygens_on_Hf": 0.52}}, "Si_O_Si_bridges": 46, "oxygens_on_one_Si": 4, "O_O_bonds": 0}, "structure_from_the_learned_potentials": {"cell_angstrom": [10.5, 10.5, 28.0], "elements": "Si O O Si O O Si O O O O O O O O O O O Si Si O Si O O O O Si Si O O Si O O Si Si O Si O Si Si O O O O Si Si O O O O O O O Si Si O O O Si Si Si O O Si O O O Si O O O Si O O O O Hf O O O O Hf O O O O Hf O O O O O O Hf O Hf O O Hf O O O O Hf Hf Hf Hf Hf O Hf Hf Hf Hf O Hf Hf Hf O Hf O O O O Hf O Hf O O O O O O O O O O Hf O O Hf O Hf O O Ga Ga O Ga O O O Ga O O O O Ga Ga O Ga O O O Ga", "tags": "00100110100011011001000010011011101100100111100001101101110010010111010111121121111211222212122221221222112121112122112211122111221212221122211211111111111111111111", "positions_angstrom": [[9.808, 4.388, 5.801], [6.827, 3.411, 7.595], [8.449, 2.964, 13.811], [0.954, 9.727, 6.248], [6.502, 7.398, 5.252], [4.891, 6.693, 9.666], [2.999, 4.505, 8.959], [2.878, 5.903, 8.157], [8.674, 7.497, 9.582], [0.759, 0.532, 5.263], [5.803, 4.938, 5.804], [9.678, 7.114, 7.256], [5.292, 5.632, 12.038], [4.287, 1.092, 11.342], [9.866, 4.404, 7.416], [3.1, 8.396, 8.993], [9.725, 1.255, 11.784], [4.779, 7.23, 7.09], [6.358, 0.833, 6.236], [8.586, 0.241, 10.981], [8.28, 4.0, 5.407], [10.03, 7.358, 5.693], [0.396, 3.266, 5.308], [7.738, 0.859, 7.135], [6.442, 4.479, 9.982], [0.888, 8.255, 5.567], [6.811, 3.658, 5.998], [10.021, 6.97, 10.39], [2.313, 9.914, 11.008], [4.859, 0.7, 6.952], [0.046, 4.204, 8.863], [3.119, 7.356, 11.435], [5.971, 2.996, 12.031], [3.263, 0.778, 7.387], [5.847, 3.449, 8.864], [3.252, 4.844, 10.545], [3.914, 7.117, 8.433], [10.159, 9.804, 7.27], [5.794, 1.661, 11.114], [6.037, 6.415, 6.448], [4.265, 3.652, 8.414], [10.406, 3.797, 12.309], [5.907, 1.987, 9.535], [1.604, 3.768, 8.714], [4.143, 6.144, 11.014], [0.844, 1.93, 6.113], [7.196, 6.24, 7.606], [6.655, 10.052, 5.255], [10.175, 5.834, 5.126], [1.682, 1.98, 11.131], [10.417, 5.555, 9.719], [2.39, 1.992, 6.676], [0.783, 7.979, 10.179], [2.846, 0.897, 10.604], [7.415, 8.677, 5.65], [8.89, 9.398, 11.753], [9.983, 3.013, 9.845], [3.079, 0.972, 8.999], [9.21, 0.554, 7.782], [8.287, 7.394, 8.025], [0.146, 2.563, 11.256], [6.299, 2.237, 5.392], [8.869, 8.301, 5.005], [2.315, 8.4, 10.434], [10.222, 1.77, 7.313], [9.783, 6.799, 11.972], [7.068, 0.682, 11.359], [6.428, 4.508, 11.625], [7.6, 8.695, 7.292], [8.96, 0.357, 9.399], [2.43, 9.941, 6.916], [9.076, 4.274, 13.201], [8.594, 2.277, 16.908], [0.245, 9.312, 13.882], [7.916, 4.749, 17.595], [6.218, 8.953, 22.983], [6.016, 3.951, 16.807], [4.42, 5.152, 17.358], [2.72, 8.956, 22.985], [9.656, 2.507, 19.217], [2.167, 4.164, 15.316], [9.838, 9.214, 17.713], [4.558, 8.077, 17.651], [4.464, 6.55, 20.981], [9.783, 5.266, 19.304], [6.655, 5.201, 15.38], [4.463, 2.552, 22.557], [9.716, 6.514, 22.942], [0.966, 9.275, 21.172], [2.716, 3.701, 22.995], [2.742, 0.098, 19.341], [6.214, 1.259, 22.928], [8.509, 0.362, 14.498], [2.717, 10.39, 21.452], [0.958, 1.304, 20.972], [6.218, 10.39, 21.455], [4.462, 1.3, 20.972], [6.213, 5.9, 19.3], [9.718, 10.394, 21.458], [9.718, 8.958, 22.99], [9.623, 0.019, 19.288], [4.467, 9.273, 21.166], [7.967, 1.303, 20.976], [4.468, 7.806, 22.562], [1.038, 1.407, 18.879], [7.909, 1.23, 18.722], [0.964, 2.552, 22.562], [2.676, 3.946, 17.507], [6.211, 3.701, 22.985], [0.951, 6.685, 18.777], [8.105, 6.391, 18.784], [9.721, 3.776, 17.75], [7.969, 7.806, 22.562], [6.249, 0.248, 19.369], [6.214, 5.141, 21.461], [2.715, 5.142, 21.468], [4.329, 6.59, 18.816], [1.442, 6.923, 14.352], [0.967, 7.808, 22.567], [9.714, 1.262, 22.933], [0.985, 8.043, 17.004], [2.792, 2.616, 19.064], [8.119, 10.096, 17.107], [9.716, 5.144, 21.468], [7.97, 6.552, 20.98], [2.915, 9.285, 17.686], [0.937, 10.474, 17.487], [8.401, 7.327, 16.977], [7.967, 4.026, 21.175], [7.97, 9.275, 21.17], [6.314, 2.653, 18.5], [2.717, 6.513, 22.938], [0.967, 2.764, 17.332], [2.712, 1.259, 22.923], [0.966, 4.028, 21.18], [6.22, 6.51, 22.933], [4.653, 0.817, 15.499], [3.509, 1.636, 14.142], [4.462, 4.023, 21.17], [7.964, 2.555, 22.562], [9.714, 3.703, 22.994], [4.585, 1.54, 18.853], [4.372, 0.225, 17.397], [0.962, 6.555, 20.984], [0.876, 5.509, 15.23], [10.126, 0.539, 13.653], [9.748, 7.802, 19.111], [7.968, 1.983, 15.198], [8.201, 7.969, 14.428], [2.566, 5.292, 19.173], [7.87, 4.9, 12.264], [8.008, 6.363, 15.412], [9.537, 5.27, 14.505], [4.161, 2.693, 16.896], [5.884, 9.942, 14.939], [2.89, 9.592, 15.622], [2.076, 2.53, 14.553], [9.439, 8.208, 13.034], [2.546, 7.817, 19.117], [1.548, 8.545, 15.065], [0.704, 5.334, 17.129], [6.197, 2.245, 15.575], [0.456, 1.917, 14.368], [7.55, 9.505, 15.369]]}, "structure_after_r2SCAN": {"cell_angstrom": [10.5, 10.5, 28.0], "elements": "Si O O Si O O Si O O O O O O O O O O O Si Si O Si O O O O Si Si O O Si O O Si Si O Si O Si Si O O O O Si Si O O O O O O O Si Si O O O Si Si Si O O Si O O O Si O O O Si O O O O Hf O O O O Hf O O O O Hf O O O O O O Hf O Hf O O Hf O O O O Hf Hf Hf Hf Hf O Hf Hf Hf Hf O Hf Hf Hf O Hf O O O O Hf O Hf O O O O O O O O O O Hf O O Hf O Hf O O Ga Ga O Ga O O O Ga O O O O Ga Ga O Ga O O O Ga", "tags": "00100110100011011001000010011011101100100111100001101101110010010111010111121121111211222212122221221222112121112122112211122111221212221122211211111111111111111111", "positions_angstrom": [[9.808, 4.388, 5.801], [6.827, 3.411, 7.595], [8.301, 2.676, 13.582], [0.954, 9.727, 6.248], [6.502, 7.398, 5.252], [4.869, 6.681, 9.676], [2.99, 4.496, 8.945], [2.878, 5.903, 8.157], [8.674, 7.432, 9.574], [0.759, 0.532, 5.263], [5.803, 4.938, 5.804], [9.678, 7.114, 7.256], [5.244, 5.594, 12.039], [4.287, 0.963, 11.272], [9.866, 4.404, 7.416], [3.085, 8.386, 8.992], [9.722, 1.091, 11.679], [4.779, 7.23, 7.09], [6.358, 0.833, 6.236], [8.528, 0.145, 10.924], [8.28, 4.0, 5.407], [10.03, 7.358, 5.693], [0.396, 3.266, 5.308], [7.738, 0.859, 7.135], [6.399, 4.451, 9.974], [0.888, 8.255, 5.567], [6.811, 3.658, 5.998], [10.026, 6.874, 10.345], [2.24, 9.873, 10.99], [4.859, 0.7, 6.952], [0.061, 4.131, 8.839], [3.092, 7.342, 11.433], [5.839, 2.941, 11.982], [3.263, 0.778, 7.387], [5.835, 3.424, 8.851], [3.218, 4.832, 10.531], [3.914, 7.117, 8.433], [10.159, 9.804, 7.27], [5.757, 1.6, 11.063], [6.037, 6.415, 6.448], [4.265, 3.652, 8.414], [10.337, 3.63, 12.273], [5.897, 1.952, 9.494], [1.621, 3.72, 8.672], [4.105, 6.127, 11.017], [0.844, 1.93, 6.113], [7.196, 6.24, 7.606], [6.655, 10.052, 5.255], [10.175, 5.834, 5.126], [1.676, 1.926, 11.111], [10.459, 5.479, 9.686], [2.39, 1.992, 6.676], [0.762, 7.912, 10.166], [2.823, 0.831, 10.589], [7.415, 8.677, 5.65], [8.788, 9.272, 11.659], [9.989, 2.924, 9.794], [3.053, 0.949, 8.989], [9.21, 0.554, 7.782], [8.287, 7.394, 8.025], [0.116, 2.426, 11.206], [6.299, 2.237, 5.392], [8.869, 8.301, 5.005], [2.283, 8.361, 10.422], [10.222, 1.77, 7.313], [9.732, 6.625, 11.895], [7.04, 0.645, 11.33], [6.337, 4.446, 11.609], [7.6, 8.695, 7.292], [8.911, 0.288, 9.359], [2.43, 9.941, 6.916], [8.955, 4.024, 13.105], [8.319, 1.906, 16.597], [0.04, 8.988, 13.789], [7.688, 4.364, 17.29], [5.991, 8.513, 22.662], [5.796, 3.526, 16.486], [4.208, 4.7, 17.062], [2.493, 8.516, 22.664], [9.421, 2.095, 18.889], [2.026, 3.821, 15.053], [9.608, 8.792, 17.4], [4.328, 7.623, 17.299], [4.238, 6.11, 20.659], [9.561, 4.847, 18.984], [6.456, 4.81, 15.089], [4.236, 2.112, 22.236], [9.489, 6.074, 22.62], [0.74, 8.835, 20.85], [2.489, 3.261, 22.673], [2.521, -0.326, 19.018], [5.987, 0.82, 22.606], [8.29, 0.023, 14.226], [2.49, 9.95, 21.13], [0.732, 0.864, 20.651], [5.992, 9.951, 21.134], [4.235, 0.86, 20.65], [5.99, 5.49, 18.982], [9.491, 9.954, 21.136], [9.491, 8.518, 22.668], [9.398, -0.402, 18.965], [4.24, 8.833, 20.844], [7.74, 0.864, 20.654], [4.241, 7.366, 22.24], [0.802, 0.984, 18.558], [7.681, 0.817, 18.405], [0.737, 2.112, 22.24], [2.459, 3.52, 17.227], [5.984, 3.261, 22.663], [0.744, 6.275, 18.494], [7.885, 5.98, 18.49], [9.496, 3.368, 17.43], [7.742, 7.367, 22.241], [6.031, -0.171, 19.055], [5.988, 4.701, 21.139], [2.488, 4.702, 21.146], [4.113, 6.154, 18.496], [1.416, 6.537, 14.09], [0.74, 7.368, 22.245], [9.488, 0.822, 22.611], [0.783, 7.625, 16.68], [2.563, 2.189, 18.769], [7.886, 9.713, 16.823], [9.49, 4.704, 21.147], [7.743, 6.112, 20.658], [2.728, 8.868, 17.395], [0.705, 10.053, 17.171], [8.182, 6.972, 16.722], [7.74, 3.586, 20.853], [7.744, 8.835, 20.848], [6.075, 2.24, 18.179], [2.49, 6.073, 22.617], [0.74, 2.354, 17.037], [2.486, 0.819, 22.601], [0.739, 3.588, 20.858], [5.993, 6.071, 22.611], [4.363, 0.377, 15.19], [3.264, 1.218, 13.798], [4.235, 3.584, 20.848], [7.738, 2.115, 22.24], [9.487, 3.263, 22.673], [4.36, 1.114, 18.542], [4.207, -0.224, 17.11], [0.736, 6.115, 20.663], [0.758, 5.186, 15.001], [9.98, 0.227, 13.535], [9.552, 7.397, 18.812], [7.698, 1.636, 14.881], [7.937, 7.631, 14.201], [2.361, 4.875, 18.878], [7.798, 4.778, 12.221], [7.781, 6.005, 15.184], [9.384, 4.978, 14.417], [3.903, 2.235, 16.574], [5.65, 9.575, 14.598], [2.713, 9.257, 15.335], [1.925, 2.211, 14.28], [9.198, 7.989, 12.897], [2.338, 7.408, 18.815], [1.394, 8.156, 14.81], [0.535, 4.927, 16.863], [5.93, 1.853, 15.229], [0.288, 1.606, 14.242], [7.293, 9.175, 15.103]]}, "run_times": ["melt and quench of 2 cells with the learned potential PET-MAD, 64 runs (164 atoms): 2,658 to 6,344 s each on 4 vCPUs (AMD EPYC, Intel Xeon).", "r²SCAN relaxation, 128 runs (164 atoms): 89 to 1,094 s each on 16 vCPUs (AMD EPYC, Intel Xeon).", "HSE06 single point, 4 runs (164 atoms): 358 to 728 s each on 16 vCPUs (AMD EPYC, Intel Xeon)."]}